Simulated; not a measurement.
{"formula": "Hf(HPO4)2·H2O", "space_group": "P2_1/c", "property": "point defect", "of": {"defect": "Sc on Hf's site"}, "method": {"name": "r²SCAN+rVV10 supercell at one k-point, searched from several starting structures in PBEsol, corrected for its size, and set against HSE06's band edges", "program": "VASP 6.6.1, with our DFT code for the band edges and the permittivity, and pydefect 0.10.1 for the correction", "known_error": "Twenty-four acceptors' levels were 0.26 eV from measured ones on average, and mostly too deep; formation energies were 0.5 eV off for Schottky and Frenkel pairs, nearly all in halides, and a like calculation of neutral oxygen vacancies was 0.8 eV off."}, "notes": ["Charges from +1 to −1 were calculated, in a supercell of 128 atoms whose images lie 10.2 Å apart. There, at one mean-value k-point, away from Γ, VASP relaxed nine defect structures with PBEsol, and then, with r²SCAN+rVV10, the best at each charge that the defect held. A relaxation stops, often at its first step in the second functional, once it is predicted to gain under 4 meV more in the first or 8 meV in the second, and that gain is counted. One that runs out of steps may have up to 50 meV left. The size correction (after Kumagai and Oba) uses a static permittivity of 5.3 to 7.5 by axis.", "Only the nearest neighbours are listed, so longer bonds may be left out.", "The remaining notes are on the crystal's structure and ground state.", "The gap in r²SCAN+rVV10 is typically 20 to 30% too narrow, by our tests."], "caution": "Some of these results are doubtful; see the notes after them.", "values": {"stable_charges": null, "transition_levels": null}, "structure": {"cell": {"a": 8.872, "b": 5.125, "c": 16.065, "beta": 111.76}, "sites": [["Hf", "4e", 0.2412, 0.2498, 0.4892], ["H", "4e", 0.16, 0.1012, 0.2437], ["H", "4e", 0.2073, 0.6189, 0.2508], ["H", "4e", 0.3251, 0.77, 0.3305], ["H", "4e", 0.4286, 0.7416, 0.7302], ["P", "4e", -0.0057, 0.7502, 0.3845], ["P", "4e", 0.4779, 0.757, 0.6074], ["O", "4e", 0.0476, 0.0296, 0.9112], ["O", "4e", 0.0933, 0.2416, 0.7207], ["O", "4e", 0.1243, 0.1554, 0.5737], ["O", "4e", 0.138, 0.5642, 0.9068], ["O", "4e", 0.2719, 0.722, 0.7658], ["O", "4e", 0.3336, 0.5785, 0.5622], ["O", "4e", 0.3704, 0.1668, 0.908], ["O", "4e", 0.437, 0.0377, 0.5737], ["O", "4e", 0.4769, 0.2459, 0.7893]], "relaxed_in": "r²SCAN+rVV10", "starting_structure": "a calculated one from the Materials Project"}, "ground_state": {"method": "r²SCAN+rVV10", "program": "our DFT code", "energy_above_hull_meV_per_atom": 0, "magnetic_order": "none"}, "notes_on_the_results": {"notes": ["The band edges are HSE06's, by our DFT code, 7.7 eV apart. Aligned by the mean electrostatic potential, HSE06's valence-band top lies 0.85 eV below r²SCAN+rVV10's, and its conduction-band bottom 0.52 eV above r²SCAN+rVV10's, whose gap is 6.31 eV with the supercell's settings. These values leave out spin–orbit coupling, which narrows the ground state's gap by 0.05 eV. Unless it is said below, a deep level stays put while those edges move, so its depth changes by that edge's shift.", "The defect's levels aren't settled, since at a charge of +1 a run didn't finish or didn't settle.", "The study goes on without counting those runs of the defect, so none of the numbers below is settled. As the Fermi level rises through the gap, the defect's charge goes from 0 to −1. (0/−1) lies 2.01 eV above the valence-band top and 5.67 eV below the conduction-band bottom: its hole traps itself on a single O (one with 1 P and 1 Sc neighbours). That comes from the closed shell's own orbital, counted from the band edge, which avoids the self-interaction that spreads such a carrier. This level moves with that edge, so HSE06's shift is no part of its depth. A missing state could only deepen the acceptor level.", "At a charge of −1, it has 6 O at 2.06 to 2.13 Å, where Hf had 6 O at 2.04 to 2.08 Å. At a charge of 0 the defect has the trapped hole. 69% of its orbital is on one O, with 22% on another O nearby. The first O's bond to P, of 1.50 Å, lengthens by 0.07 Å, and its bond to Sc, of 2.06 Å, lengthens by 0.25 Å.", "Formation energy, not settled: 0.02 eV with the Fermi level in mid-gap (1.84 eV at the valence-band top and −3.82 eV at the conduction-band bottom), under the conditions of growth that favour the defect most, with chemical potentials, counted from the elements at 0 K, of −9.29 eV for Sc and −10.26 eV for Hf, in equilibrium with O₂ gas at 1000 K and 1 bar, solid (H₃PO₄)₂·H₂O from the Materials Project and solid ScPO₄ from the Materials Project. Where the energy is below zero, the defect would form until it had moved the Fermi level.", "At a charge of 0 the defect can capture an electron from the conduction-band bottom, which frees 5.67 eV. Its luminescence isn't settled, since its levels aren't, so these numbers are only for information. The atoms then move, by 3.0 amu^½ Å in mass-weighted distance, and give 1.78 eV to phonons, so the emission peaks at 3.89 eV. Of that relaxation, 0.36 eV is the correction for the cell's size, mostly for the ions' polarisation beyond it. The motion and its forces are only those within the cell. By the forces that set off that motion, the phonons' mean energy is 105 meV, and so the Huang–Rhys factor is 17. That makes the band 1.02 eV wide at half its height in the cold, and 1.04 eV at 300 K. The two states' parabolas cross 2.1 eV up, which is the classical barrier to capture without light. Any error in HSE06's gap passes into these energies.", "At a charge of +1 at least one starting structure didn't settle, or rearranged the whole cell, and is left out. Where Sc has a partly filled d or f shell, its levels are less sure, since r²SCAN misplaces such a shell."]}, "run_times": {"this_property": ["Our DFT code, r²SCAN single point, 2 runs (64 atoms): 12 s (18 k-points) and 21 s (60 k-points) on 16 vCPUs (AMD EPYC).", "Our DFT code, r²SCAN single point with band energies, 3 runs (64 atoms): from 10 s (30 k-points, bands at 4 k-points) to 25 s (18 k-points, bands at 21 k-points) on 16 vCPUs (AMD EPYC), summing to 55 s.", "Our DFT code, HSE06 single point with band energies (64 atoms, 8 k-points, bands at 1 k-point): 4.8 min on 16 vCPUs (AMD EPYC).", "Our DFT code, r²SCAN DFPT Γ-point phonons, permittivity and Born charges with their ground state (64 atoms, 18 k-points): 85 min on 16 vCPUs (AMD EPYC).", "pydefect, finite-size charge corrections, 16 runs: 2 to 4 s each on 4 vCPUs, summing to 49 s.", "Its runs, timed or not, include those on the perfect crystal, and any on an element, but not those behind its hull of competing phases."]}}